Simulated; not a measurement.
{"formula": "V2CrNi6", "space_group": "C2/m", "property": "Bader charges", "method": {"name": "r²SCAN, with Bader's analysis of the density", "program": "our DFT code", "known_error": "In our tests on over 100 crystals, our DFT code's and VASP's mean charges of an element differed by 0.01 e in the median, and by about 0.3 e at most, in perchlorates, where our DFT code's match a calculation with all the electrons."}, "notes": ["Sites are numbered by element in the order of the structure's list, and are given only where an element's atoms differ by 0.05 e or more.", "A Bader charge is not an oxidation state: in a salt it's usually smaller, and in an alloy it also counts how the atoms share the space.", "Our own script averages the atoms' charges, and gives any maximum of the density on a bond between two like atoms of a non-metal or metalloid to those atoms.", "Electrons between the atoms, as in an electride, count as an atom's unless the density has a maximum there.", "The remaining notes are on the crystal's structure and ground state.", "r²SCAN puts the magnetic metals Cr, Fe and Co too low in energy beside many of their compounds, so one that has been made can seem unstable, most of all where that element is among its competing phases.", "r²SCAN can give a metal moments that are too large, or that the real one lacks, and can choose the wrong order."], "structure": {"cell": {"a": 7.986, "b": 3.521, "c": 7.567, "beta": 108.42}, "sites": [["V", "4i", 0.3212, 0, 0.7628], ["Cr", "2a", 0, 0, 0], ["Ni", "4i", -0.0037, 0, 0.668], ["Ni", "4i", 0.3346, 0, 0.1089], ["Ni", "4i", 0.3347, 0, 0.4426]], "relaxed_in": "r²SCAN", "starting_structure": "a calculated one from the Alexandria database"}, "values": {"mean_charges_e": {"V": 1.06, "Cr": 0.57, "Ni": -0.45}, "charges_of_unlike_sites_e": {"Ni1": -0.4, "Ni2": -0.62, "Ni3": -0.33}, "mean_basin_volumes_Å3": {"V": 9.4, "Cr": 10.5, "Ni": 11.9}}, "ground_state": {"method": "r²SCAN", "program": "our DFT code", "energy_above_hull_meV_per_atom": 94, "magnetic_order": "antiferromagnetic"}, "run_times": {"this_property": ["Our DFT code, r²SCAN single point with Bader charges (18 atoms, 432 k-points, spin-polarised): 4.0 min on 16 vCPUs (Intel Xeon)."]}}